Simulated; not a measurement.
{"formula": "Hf4Fe7Ge6", "space_group": "Im-3m", "property": "relaxed structure and formation energy", "method": {"name": "r²SCAN", "program": "dft", "known_error": "On magnetic metals in our tests, it missed measured formation enthalpies by 0.08 eV per atom and volumes by 2% on average. Its competing phases and elements may have used any of our builds. Put on one zero, their energies agreed within 0.13 meV per atom in nine of ten, but about one magnetic run in fifty ended in another state."}, "notes": ["A learned potential took the relaxation's first steps, and DFT finished it. No distortion of lower symmetry was looked for, except any that an order of spins or orbitals brings, so the crystal may be unstable against one.", "The values with spin–orbit coupling rest on a further run, with no atom moved and the spins started along c. All the others leave it out.", "The hull is built from a list of measured and predicted phases of these elements, in the same method. Most of those were relaxed by a learned potential and then loosely by DFT, which in a few left the potential's cell as it was.", "In our tests the cohesive energies of 22 transition metals missed by 0.4 eV per atom on average, and a compound carries its elements' errors in proportion.", "The states at the Fermi level are averaged over about 0.1 eV.", "A label such as Fe1 counts that element's sites, in the structure's order.", "The formation energy is relative to hcp Hf, ferromagnetic bcc Fe and diamond Ge.", "Our list of phases has no other structure of this formula, so none was compared.", "r²SCAN puts the magnetic metals Cr, Fe and Co too low in energy beside many of their compounds, so one that has been made can seem unstable, most of all where that element is among its competing phases. In our tests, the formation energies of CoSb, Co₂P, Zr₂Co, HfCo₂, FeGe, FeSi and Cr₃Si lay about 0.1 to 0.2 eV per atom above measured ones, but those of Pt's alloys with Cr or Fe (CrPt₃, FePt, FePt₃ and Fe₃Pt) lay about as far below.", "r²SCAN can give a metal moments that are too large, or that the real one lacks, and can choose the wrong order."], "caution": "Some of these results are doubtful; see the notes after them.", "structure": {"cell": {"a": 7.928}, "sites": [["Hf", "8c", 0.25, 0.25, 0.25], ["Fe", "2a", 0, 0, 0], ["Fe", "12d", 0.25, 0, 0.5], ["Ge", "12e", 0.3127, 0, 0]], "relaxed_in": "r²SCAN", "before_relaxation": {"source": "a calculated one from the Alexandria database", "space_group": "Im-3m", "cell": {"a": 7.875}, "sites": [["Hf", "8c", 0.25, 0.25, 0.25], ["Fe", "2a", 0, 0, 0], ["Fe", "12d", 0.25, 0, 0.5], ["Ge", "12e", 0.3133, 0, 0]]}}, "values": {"formation_energy_eV_per_atom": -0.341, "energy_above_hull_meV_per_atom": 71, "cohesive_energy_eV_per_atom": 5.13, "band_gap_eV": 0.0, "states_at_fermi_level_per_eV_per_atom": 0.45, "unenhanced_sommerfeld_coefficient_mJ_per_K2_per_mol_of_atoms": 1.07, "density_g_per_cm3": 10.27, "volume_Å3_per_atom": 14.66, "magnetic_order": "antiferromagnetic", "kind_of_order_is_decided_in_this_method": false, "net_moment_μB_per_formula_unit": 0.0, "formation_energy_with_spin_orbit_eV_per_atom": -0.341, "band_gap_with_spin_orbit_eV": 0.0, "states_at_fermi_level_with_spin_orbit_per_eV_per_atom": 0.45, "dimensions_of_bonding": 3, "is_polar": false, "nearest_neighbours_Å": {"Fe–Ge": 2.48, "Hf–Fe": 2.8}, "neighbours": {"Hf": "6 Fe at 2.80 Å and 6 Ge at 2.85 Å [distorted cuboctahedron]", "Fe1": "6 Ge at 2.48 Å [octahedron]", "Fe2": "4 Ge at 2.48 Å, 4 Hf at 2.80 Å and 4 Fe at 2.80 Å [cuboctahedron]", "Ge": "5 Fe at 2.48 Å and 4 Hf at 2.85 Å"}, "shortest_distances_of_other_pairs_Å": {"Ge–Ge": 2.97, "Hf–Hf": 3.96}, "lowest_mixture_of_other_formulas": [{"formula": "HfFeGe", "space_group": "Pnma", "share_of_atoms": 0.653, "formation_energy_eV_per_atom": -0.557, "structure_is_from": "our own calculations"}, {"formula": "HfFe6Ge6", "space_group": "P6/mmm", "share_of_atoms": 0.229, "formation_energy_eV_per_atom": -0.174, "structure_is_from": "the Materials Project"}, {"formula": "Fe3Ge", "space_group": "Pm-3m", "share_of_atoms": 0.118, "formation_energy_eV_per_atom": -0.075, "structure_is_from": "the Materials Project"}], "energy_above_that_mixture_meV_per_atom": 71}, "notes_on_the_results": {"notes": ["The relaxed crystal is itself among the listed phases, one built by analogy with a form of Hf₄Co₇Ge₆.", "The magnetic order is undecided, since the lowest states are too close to rank with confidence.", "A non-collinear magnetic order, of which none was calculated, is likely to be lower.", "In its magnetic order, a distortion strains the crystal by up to 0.4% and shifts atoms by up to 0.02 Å, which is averaged out in the structure that is given."]}, "run_times": {"relaxation_and_ground_state": ["The learned potential PET-OMat, first guess at the structure, which DFT may not use (17 atoms): 8 s on 4 vCPUs (Intel Xeon).", "r²SCAN single point (17 atoms, 32 k-points, spin-polarised): 5.2 min on 4 vCPUs (AMD EPYC).", "r²SCAN single point (34 atoms, 108 k-points, spin-polarised, light settings): 50 s on 16 vCPUs (Intel Xeon).", "r²SCAN relaxation, 4 runs (spin-polarised): from 24 s (17 atoms, 6×6×6 k-mesh, 5 steps) to 3.1 min (34 atoms, 5×5×5 k-mesh, 5 steps) on 16 vCPUs, summing to 6.5 min.", "r²SCAN single point, 14 runs (17 atoms, light settings): from 6 s (5×5×5 k-mesh) to 54 s (5×5×5 k-mesh, spin-polarised) on 4 vCPUs (AMD EPYC), summing to 5.1 min.", "r²SCAN single point, 10 runs (spin-polarised): from 12 s (17 atoms, 5×5×5 k-mesh, light settings) to 2.2 min (34 atoms, 256 k-points) on 16 vCPUs, summing to 5.9 min.", "r²SCAN single point with band energies (34 atoms, 256 k-points, bands at 91 k-points, spin-polarised): 2.9 min on 16 vCPUs (AMD EPYC).", "r²SCAN single point with density of states (34 atoms, 36 k-points, 288-point k-mesh for the density of states, spin-polarised): 54 s on 16 vCPUs (AMD EPYC).", "r²SCAN+SOC single point with density of states (34 atoms, 36 k-points, 288-point k-mesh for the density of states): 4.0 min on 16 vCPUs (AMD EPYC).", "Together these used 6.3 vCPU-hours."]}}